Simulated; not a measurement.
{"material": "Sr(001) on La₂SiO₅(−101) (X1 oxyorthosilicate structure)", "family": "metal films on ceramics with which they would react", "design": {"metal": "Sr(001)", "substrate": "La2SiO5(-101)"}, "interface": "Sr(001) on La₂SiO₅(−101) (X1 oxyorthosilicate structure)", "metal_structure": "fcc", "model": "A clean film on a clean face, at 0 K. It is strained to a common cell with at least six of its atoms to a layer, and never to a smaller one or a multiple of that, even where the two lattices match, so it usually meets the face at many different sites. The work of adhesion is the work to part them, or twice the metal's surface energy if that is less. The contact angle follows from it by the Young–Dupré equation.", "method": "r²SCAN+rVV10 with PAW at 450 eV, in the DFT code. The learned potential PET-MAD searched for the face's reconstruction and the film's placing, and DFT relaxed the lowest that it found, with the ceramic's lower half held and the film's outer layers rigid. There is no dipole correction. Each material's crystal and surface energy, and an insulator's band edges, were calculated once beforehand, and aren't among this design's timed runs.", "check_against_measurements": {"summary": "This method failed its check. On 45 pairs that would react, changes in the work of adhesion were 1.3 J/m² from those of liquid drops, mostly read at second hand, where 0.45 was allowed and predicting none gives 0.94. Under half of the large changes had the right sign. The drops' works were divided by 0.78, for temperature. A real drop lies on the products of its reaction, while this film lies on the unreacted crystal. The angle was not scored, and the height and any barrier are unchecked.", "properties": {}}, "warnings": ["To fit the cell, the film is strained by over 7% in one direction, far more than a thick film would hold. The work to part is that strained film's, while the metal's surface energy, which sets the contact angle and caps the work of adhesion, is the unstrained one."], "caution": "Some of these results are doubtful; see the notes after them.", "work_of_adhesion_J_per_m2": 0.76, "work_to_part_J_per_m2": 0.76, "work_to_part_before_sides_relax_J_per_m2": 0.98, "work_to_part_by_PET_MAD_J_per_m2": 0.57, "given_back_as_sides_relax_J_per_m2": {"film": 0.07, "ceramic": 0.15}, "contact_angle_degrees": 36, "metal_surface_energy_J_per_m2": 0.42, "ceramic_surface_energy_mean_of_both_faces_J_per_m2": 0.92, "first_layer_above_highest_ceramic_atom_angstrom": 2.2, "first_layer_to_nearest_ceramic_atom": {"Sr–O": {"least_angstrom": 2.46, "mean_angstrom": 2.8, "film_atoms": 8, "film_atoms_near_the_least": 6, "near_means_within_angstrom": 0.35}, "Sr–La": {"least_angstrom": 3.76, "mean_angstrom": 4.06, "film_atoms": 8, "film_atoms_near_the_least": 5, "near_means_within_angstrom": 0.35}, "Sr–Si": {"least_angstrom": 3.11, "mean_angstrom": 4.19, "film_atoms": 8, "film_atoms_near_the_least": 3, "near_means_within_angstrom": 0.35}}, "in_the_top_angstrom_of_a_cell_of_the_bare_face": "5 O and 2 La", "area_angstrom2": 144.9, "film_principal_strains": [0.0605, -0.0719], "angle_as_laid_between_film_shortest_in_plane_bond_and_face_shortest_repeat_degrees": 33.0, "k_mesh": [3, 2, 1], "electron_barrier_with_HSE06_edges_eV": 1.35, "ceramic_HSE06_gap_on_its_mesh_eV": 6.28, "barrier_range_over_the_middle_atoms_eV": 0.41, "barrier_definition": "The bulk's HSE06 conduction edge, lined up on the electrostatic potential at the slab's middle atoms, less the slab's r²SCAN+rVV10 Fermi level. The range is the span of those atoms' line-ups. That span is between single sites of a thin, relaxed slab, and isn't the mean's error. In 173 test designs the innermost atoms alone moved the mean by at most about 0.25 eV.", "bulk_HSE06_and_r2SCAN_edges_seconds_on_16_CPUs": 377, "crystals": ["La₂SiO₅ is indexed in P21/c, with a = 9.288 Å, b = 7.463 Å, c = 7.031 Å, β = 108.5°, as DFT relaxed it. It started from the Materials Project's entry mp-5152, which PET-MAD relaxed first."], "structure_relaxed_by_PET_MAD": {"cell_angstrom": [[-9.705, 0.0, 0.0], [0.0, -14.926, 0.0], [0.0, 0.0, 34.45]], "elements": ["O", "O", "O", "O", "O", "O", "O", "O", "O", "O", "La", "La", "La", "La", "Si", "Si", "Si", "Si", "La", "La", "La", "La", "O", "O", "O", "O", "O", "O", "O", "O", "O", "O", "O", "O", "O", "O", "O", "O", "O", "O", "O", "O", "La", "La", "La", "La", "Si", "Si", "Si", "Si", "La", "La", "La", "La", "O", "O", "O", "O", "O", "O", "O", "O", "O", "O", "O", "O", "O", "O", "O", "O", "O", "O", "O", "O", "La", "La", "La", "La", "Si", "Si", "Si", "Si", "La", "La", "La", "La", "O", "O", "O", "O", "O", "O", "O", "O", "O", "O", "O", "O", "O", "O", "O", "O", "O", "O", "O", "O", "La", "La", "La", "La", "Si", "Si", "Si", "Si", "La", "La", "La", "La", "O", "O", "O", "O", "O", "O", "O", "O", "O", "O", "Sr", "Sr", "Sr", "Sr", "Sr", "Sr", "Sr", "Sr", "Sr", "Sr", "Sr", "Sr", "Sr", "Sr", "Sr", "Sr", "Sr", "Sr", "Sr", "Sr", "Sr", "Sr", "Sr", "Sr", "Sr", "Sr", "Sr", "Sr", "Sr", "Sr", "Sr", "Sr"], "positions_angstrom": [[-1.15, -6.846, 5.5], [-1.15, -14.309, 5.5], [-4.599, -3.569, 5.762], [-4.599, -11.032, 5.762], [-7.136, -4.725, 5.928], [-7.136, -12.188, 5.928], [-2.465, -1.864, 6.047], [-2.465, -9.327, 6.047], [-7.154, -0.92, 6.165], [-7.154, -8.383, 6.165], [-2.511, -4.778, 6.361], [-2.511, -12.241, 6.361], [-8.574, -6.558, 6.425], [-8.574, -14.021, 6.425], [-1.699, -0.537, 6.542], [-1.699, -8.0, 6.542], [-5.698, -4.396, 6.633], [-5.698, -11.859, 6.633], [-8.412, -2.763, 6.858], [-8.412, -10.226, 6.858], [-4.842, -1.312, 6.825], [-4.842, -8.775, 6.825], [-0.263, -4.585, 7.126], [-0.263, -12.048, 7.126], [-4.922, -5.688, 7.206], [-4.922, -13.15, 7.206], [-0.341, -0.945, 7.402], [-0.341, -8.408, 7.402], [-2.771, -7.141, 7.454], [-2.771, -14.604, 7.454], [-6.142, -3.252, 7.765], [-6.142, -10.715, 7.765], [-2.663, -4.26, 8.635], [-2.663, -11.723, 8.635], [-6.057, -0.319, 8.937], [-6.057, -7.782, 8.937], [-8.469, -6.477, 8.927], [-8.469, -13.94, 8.927], [-3.936, -1.86, 9.116], [-3.936, -9.323, 9.116], [-8.627, -2.799, 9.195], [-8.627, -10.262, 9.195], [-3.975, -6.371, 9.443], [-3.975, -13.834, 9.443], [-0.358, -4.665, 9.576], [-0.358, -12.128, 9.576], [-3.194, -3.145, 9.734], [-3.194, -10.608, 9.734], [-7.126, -6.886, 9.789], [-7.126, -14.349, 9.789], [-0.274, -0.926, 9.946], [-0.274, -8.388, 9.946], [-6.35, -2.574, 10.086], [-6.35, -10.037, 10.086], [-1.666, -6.518, 10.34], [-1.666, -13.981, 10.34], [-6.379, -5.594, 10.385], [-6.379, -13.058, 10.385], [-1.83, -2.76, 10.556], [-1.83, -10.223, 10.556], [-4.241, -4.008, 10.637], [-4.241, -11.471, 10.637], [-7.688, -0.508, 10.896], [-7.688, -7.971, 10.896], [-4.117, -6.93, 11.848], [-4.161, -14.392, 11.896], [-7.562, -3.527, 12.202], [-7.592, -10.897, 12.179], [-0.293, -4.692, 12.218], [-0.264, -12.172, 12.263], [-5.478, -1.81, 12.418], [-5.46, -9.296, 12.372], [-0.424, -0.95, 12.435], [-0.416, -8.43, 12.446], [-5.453, -4.87, 12.652], [-5.451, -12.306, 12.658], [-1.824, -6.534, 12.741], [-1.855, -13.997, 12.713], [-4.681, -0.552, 13.01], [-4.692, -8.01, 12.933], [-8.652, -4.356, 13.089], [-8.619, -11.773, 13.092], [-1.755, -2.806, 13.107], [-1.775, -10.28, 13.129], [-7.847, -1.128, 13.241], [-7.878, -8.585, 13.255], [-3.189, -4.676, 13.618], [-3.238, -12.132, 13.574], [-8.015, -5.682, 13.742], [-7.819, -13.034, 13.695], [-3.316, -1.004, 13.799], [-3.337, -8.436, 13.764], [-5.717, -7.098, 13.823], [-5.66, -14.591, 13.982], [-9.193, -3.208, 14.147], [-9.155, -10.69, 14.212], [-5.734, -4.374, 15.097], [-5.637, -11.644, 15.231], [-8.959, -0.204, 15.31], [-9.006, -8.057, 15.392], [-1.685, -6.589, 15.396], [-1.74, -13.963, 15.252], [-6.938, -1.883, 15.462], [-6.107, -8.968, 15.728], [-1.839, -2.805, 15.637], [-2.014, -10.33, 15.578], [-6.924, -6.383, 15.944], [-6.893, -13.677, 15.934], [-3.322, -4.676, 15.946], [-3.36, -12.229, 15.944], [-6.142, -3.128, 16.112], [-5.941, -10.442, 16.356], [-0.39, -7.153, 16.231], [-0.402, -14.3, 16.111], [-3.21, -0.939, 16.299], [-3.45, -8.381, 16.194], [-9.328, -2.49, 16.4], [-9.592, -10.336, 16.552], [-4.632, -6.463, 16.939], [-4.736, -14.073, 16.92], [-9.219, -6.017, 16.978], [-9.449, -12.979, 16.782], [-4.677, -2.724, 16.713], [-4.536, -10.406, 17.259], [-7.193, -3.768, 17.196], [-7.237, -11.01, 17.168], [-0.916, -0.456, 17.24], [-1.022, -8.215, 17.334], [-7.054, -10.856, 19.609], [-3.076, -10.251, 19.485], [-9.538, -7.014, 19.286], [-7.206, -17.898, 19.495], [-4.675, -14.363, 19.423], [-10.135, -13.862, 19.194], [-4.963, -21.325, 19.382], [-11.762, -18.118, 19.917], [-9.92, -10.477, 22.7], [-6.315, -8.397, 22.782], [-2.571, -6.659, 22.735], [-11.229, -15.69, 22.957], [-7.479, -14.206, 22.601], [-3.979, -12.144, 22.898], [-8.758, -19.58, 22.853], [-4.981, -17.871, 22.847], [-6.921, -11.246, 25.917], [-3.281, -9.38, 25.917], [-9.347, -7.514, 25.917], [-8.134, -16.843, 25.917], [-4.494, -14.977, 25.917], [-10.56, -13.111, 25.917], [-5.708, -20.574, 25.917], [-11.773, -18.709, 25.917], [-9.953, -10.313, 28.95], [-6.314, -8.447, 28.95], [-2.675, -6.581, 28.95], [-11.166, -15.91, 28.95], [-7.527, -14.044, 28.95], [-3.888, -12.178, 28.95], [-8.74, -19.641, 28.95], [-5.101, -17.776, 28.95]]}, "structure_relaxed_by_DFT": {"cell_angstrom": [[-9.705, 0.0, 0.0], [0.0, -14.926, 0.0], [0.0, 0.0, 34.45]], "elements": ["O", "O", "O", "O", "O", "O", "O", "O", "O", "O", "La", "La", "La", "La", "Si", "Si", "Si", "Si", "La", "La", "La", "La", "O", "O", "O", "O", "O", "O", "O", "O", "O", "O", "O", "O", "O", "O", "O", "O", "O", "O", "O", "O", "La", "La", "La", "La", "Si", "Si", "Si", "Si", "La", "La", "La", "La", "O", "O", "O", "O", "O", "O", "O", "O", "O", "O", "O", "O", "O", "O", "O", "O", "O", "O", "O", "O", "La", "La", "La", "La", "Si", "Si", "Si", "Si", "La", "La", "La", "La", "O", "O", "O", "O", "O", "O", "O", "O", "O", "O", "O", "O", "O", "O", "O", "O", "O", "O", "O", "O", "La", "La", "La", "La", "Si", "Si", "Si", "Si", "La", "La", "La", "La", "O", "O", "O", "O", "O", "O", "O", "O", "O", "O", "Sr", "Sr", "Sr", "Sr", "Sr", "Sr", "Sr", "Sr", "Sr", "Sr", "Sr", "Sr", "Sr", "Sr", "Sr", "Sr", "Sr", "Sr", "Sr", "Sr", "Sr", "Sr", "Sr", "Sr", "Sr", "Sr", "Sr", "Sr", "Sr", "Sr", "Sr", "Sr"], "positions_angstrom": [[-1.15, -6.846, 5.5], [-1.15, -14.309, 5.5], [-4.599, -3.569, 5.762], [-4.599, -11.032, 5.762], [-7.136, -4.725, 5.928], [-7.136, -12.188, 5.928], [-2.465, -1.864, 6.047], [-2.465, -9.327, 6.047], [-7.154, -0.92, 6.165], [-7.154, -8.383, 6.165], [-2.511, -4.778, 6.361], [-2.511, -12.241, 6.361], [-8.574, -6.558, 6.425], [-8.574, -14.021, 6.425], [-1.699, -0.537, 6.542], [-1.699, -8.0, 6.542], [-5.698, -4.396, 6.633], [-5.698, -11.859, 6.633], [-8.412, -2.763, 6.858], [-8.412, -10.226, 6.858], [-4.842, -1.312, 6.825], [-4.842, -8.775, 6.825], [-0.263, -4.585, 7.126], [-0.263, -12.048, 7.126], [-4.922, -5.688, 7.206], [-4.922, -13.15, 7.206], [-0.341, -0.945, 7.402], [-0.341, -8.408, 7.402], [-2.771, -7.141, 7.454], [-2.771, -14.604, 7.454], [-6.142, -3.252, 7.765], [-6.142, -10.715, 7.765], [-2.663, -4.26, 8.635], [-2.663, -11.723, 8.635], [-6.057, -0.319, 8.937], [-6.057, -7.782, 8.937], [-8.469, -6.477, 8.927], [-8.469, -13.94, 8.927], [-3.936, -1.86, 9.116], [-3.936, -9.323, 9.116], [-8.627, -2.799, 9.195], [-8.627, -10.262, 9.195], [-3.975, -6.371, 9.443], [-3.975, -13.834, 9.443], [-0.358, -4.665, 9.576], [-0.358, -12.128, 9.576], [-3.194, -3.145, 9.734], [-3.194, -10.608, 9.734], [-7.126, -6.886, 9.789], [-7.126, -14.349, 9.789], [-0.274, -0.926, 9.946], [-0.274, -8.388, 9.946], [-6.35, -2.574, 10.086], [-6.35, -10.037, 10.086], [-1.666, -6.518, 10.34], [-1.666, -13.981, 10.34], [-6.379, -5.594, 10.385], [-6.379, -13.058, 10.385], [-1.83, -2.76, 10.556], [-1.83, -10.223, 10.556], [-4.241, -4.008, 10.637], [-4.241, -11.471, 10.637], [-7.688, -0.508, 10.896], [-7.688, -7.971, 10.896], [-4.079, -6.977, 11.798], [-4.133, -14.438, 11.832], [-7.555, -3.505, 12.134], [-7.564, -10.929, 12.125], [-0.275, -4.712, 12.146], [-0.256, -12.19, 12.176], [-5.452, -1.859, 12.356], [-5.433, -9.331, 12.318], [-0.441, -0.951, 12.367], [-0.432, -8.43, 12.368], [-5.46, -4.901, 12.653], [-5.449, -12.353, 12.664], [-1.812, -6.544, 12.762], [-1.852, -13.999, 12.739], [-4.67, -0.591, 12.958], [-4.672, -8.043, 12.901], [-8.634, -4.357, 13.023], [-8.604, -11.82, 13.023], [-1.742, -2.811, 13.131], [-1.74, -10.28, 13.141], [-7.84, -1.114, 13.247], [-7.83, -8.632, 13.276], [-3.171, -4.68, 13.565], [-3.204, -12.13, 13.512], [-7.954, -5.673, 13.651], [-7.825, -13.106, 13.597], [-3.31, -1.004, 13.782], [-3.336, -8.447, 13.773], [-5.718, -7.11, 13.743], [-5.682, -14.621, 13.884], [-9.191, -3.242, 14.104], [-9.127, -10.741, 14.154], [-5.719, -4.364, 15.011], [-5.664, -11.678, 15.077], [-9.019, -0.265, 15.22], [-9.079, -8.027, 15.243], [-1.69, -6.542, 15.322], [-1.736, -13.926, 15.231], [-6.952, -1.905, 15.382], [-6.435, -9.06, 15.452], [-1.839, -2.8, 15.598], [-1.968, -10.315, 15.53], [-6.938, -6.367, 15.903], [-6.906, -13.692, 15.952], [-3.329, -4.676, 15.928], [-3.378, -12.18, 15.931], [-6.136, -3.133, 16.029], [-6.034, -10.452, 16.142], [-0.39, -7.117, 16.141], [-0.388, -14.306, 16.067], [-3.199, -0.944, 16.302], [-3.357, -8.39, 16.233], [-9.304, -2.535, 16.403], [-9.535, -10.34, 16.514], [-4.683, -6.495, 16.818], [-4.675, -14.036, 16.84], [-9.183, -6.004, 16.876], [-9.326, -13.021, 16.685], [-4.691, -2.71, 16.649], [-4.633, -10.29, 17.011], [-7.155, -3.823, 17.112], [-7.209, -11.127, 17.056], [-0.918, -0.424, 17.222], [-1.025, -8.174, 17.243], [-6.876, -10.769, 19.465], [-2.847, -10.181, 19.636], [-9.654, -6.936, 19.219], [-7.031, -17.788, 19.379], [-4.674, -14.285, 19.379], [-9.925, -13.887, 19.157], [-4.89, -21.324, 19.281], [-11.685, -18.234, 20.057], [-9.8, -10.571, 22.581], [-6.392, -8.228, 22.684], [-2.518, -6.809, 22.692], [-11.294, -15.555, 22.875], [-7.41, -14.318, 22.536], [-4.058, -12.017, 22.875], [-8.768, -19.467, 22.778], [-4.932, -17.949, 22.825], [-6.919, -11.23, 25.832], [-3.28, -9.365, 25.832], [-9.345, -7.499, 25.832], [-8.132, -16.828, 25.832], [-4.493, -14.962, 25.832], [-10.558, -13.096, 25.832], [-5.706, -20.559, 25.832], [-11.771, -18.693, 25.832], [-9.952, -10.298, 28.865], [-6.313, -8.432, 28.865], [-2.673, -6.566, 28.865], [-11.165, -15.895, 28.865], [-7.526, -14.029, 28.865], [-3.886, -12.163, 28.865], [-8.739, -19.626, 28.865], [-5.1, -17.76, 28.865]]}, "notes_on_the_results": {"warnings": ["The first layer's atoms have moved sideways against one another by 0.8 Å in rms, so that layer has turned or rearranged under the rest of the film, and the results are for that structure. In PET-MAD this placing takes 0.57 J/m² to part, against a median of 0.54 for all 16.", "By PET-MAD's energies of known phases, these two would react, by 0.26 eV an atom. This is their contact before any new phase has grown."]}, "run_times": ["search of a film's placings with PET-MAD (160 atoms): 193 s on 16 vCPUs (AMD EPYC).", "r²SCAN+rVV10 relaxation of a slab, 5 runs (32 to 160 atoms): 42 to 1,626 s each on 16 vCPUs (Intel Xeon).", "r²SCAN+rVV10 levels of a slab (160 atoms): 174 s on 16 vCPUs (AMD EPYC)."]}